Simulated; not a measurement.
{"formula": "CuNpO2(TeO3)2", "space_group": "P-1", "property": "electric field gradients and quadrupole couplings", "method": {"name": "r²SCAN+U+rVV10 (U = 3 eV on Cu)", "program": "dft", "known_error": "In our tests on 74 crystals, none a known magnet or with a U, 83 quadrupole couplings lay typically 10% from the measured ones, but small ones can be far off, and in four salts with nearly degenerate d orbitals Fe's Mössbauer splittings were mostly 1.6 to 3 times too large."}, "notes": ["The gradients are for atoms at rest. Vzz is the tensor's principal value of largest size. A coupling is the size of eQVzz/h, for the isotope's tabulated quadrupole moment Q (Stone, IAEA, INDC(NDS)-0833, 2021). A site's number counts its element's sites in the structure's order.", "Spin–orbit coupling is left out, which can move the gradients at and beside Np and Te. In our tests it moved some heavy elements' by next to nothing, and Bi's in Bi₂Se₃ by over half.", "The gradients are those of the magnetic state, whose order, uneven filling of the orbitals or slight distortion can give a site a gradient or an asymmetry that the structure's symmetry forbids. Where it makes a site's atoms differ, the largest is given. An NQR line leaves out the hyperfine field of that order, which would split it.", "The remaining notes are on the crystal's structure and ground state.", "A partly filled 5f shell has several states in r²SCAN, and a calculation can end in one that is up to 0.1 eV per atom above the lowest, with another gap and another ranking of the magnetic orders.", "The ground state's moments on neptunium are the spins alone, without the orbital moments that spin–orbit coupling brings. The real moments on neptunium, and their order, may be quite different, or they may vanish.", "r²SCAN puts the filled 5f levels of neptunium too high and the empty ones too low, so the real gap may be much wider than r²SCAN's, as it was by 1.5 to 2 eV in our tests of three dioxides.", "With spin–orbit coupling a gap in r²SCAN+U+rVV10 is usually too narrow, so it needn't be nearer the real one than the gap without.", "r²SCAN+U+rVV10 can choose the wrong magnetic order, or give one to a crystal that really has none."], "caution": "The crystal's structure or ground state is in some doubt; see the notes after the results.", "structure": {"cell": {"a": 4.918, "b": 5.262, "c": 7.065, "alpha": 79.18, "beta": 82.58, "gamma": 83.36}, "sites": [["Cu", "1a", 0, 0, 0], ["Np", "1b", 0, 0, 0.5], ["Te", "2i", 0.4841, 0.5329, 0.2406], ["O", "2i", 0.1357, 0.064, 0.7229], ["O", "2i", 0.2075, 0.3032, 0.302], ["O", "2i", 0.315, 0.7494, 0.0368], ["O", "2i", 0.3448, 0.7249, 0.4447]], "relaxed_in": "r²SCAN+U+rVV10 (U = 3 eV on Cu)", "starting_structure": "a calculated one from the Alexandria database"}, "values": {"sites": {"Cu": {"Vzz_1e21_V_per_m2": -11.2, "asymmetry": 0.19, "Vzz_axis": "at 89° to its shortest bond (to O)", "isotope": "63Cu", "quadrupole_coupling_size_MHz": 59.4, "highest_NQR_line_MHz": 29.9}, "Np": {"Vzz_1e21_V_per_m2": null}, "Te": {"Vzz_1e21_V_per_m2": -47.4, "asymmetry": 0.22}, "O1": {"Vzz_1e21_V_per_m2": 5.41, "asymmetry": 0.34, "isotope": "17O", "quadrupole_coupling_size_MHz": 3.35, "highest_NQR_line_MHz": 0.982}, "O2": {"Vzz_1e21_V_per_m2": 11.1, "asymmetry": 0.1, "isotope": "17O", "quadrupole_coupling_size_MHz": 6.89, "highest_NQR_line_MHz": 2.06}, "O3": {"Vzz_1e21_V_per_m2": 11.0, "asymmetry": 0.45, "isotope": "17O", "quadrupole_coupling_size_MHz": 6.79, "highest_NQR_line_MHz": 1.96}, "O4": {"Vzz_1e21_V_per_m2": 9.17, "asymmetry": 0.32, "isotope": "17O", "quadrupole_coupling_size_MHz": 5.68, "highest_NQR_line_MHz": 1.67}}}, "ground_state": {"method": "r²SCAN+U+rVV10", "program": "dft", "energy_above_hull_meV_per_atom": 50, "magnetic_order": "antiferromagnetic"}, "notes_on_the_results": {"notes": ["In 10²¹ V/m², Vzz comes out as +58.7 (asymmetry 0.32) at Np. That isn't given as a value, since the f shell may be partly filled, and this calculation can't be relied on for which of its orbitals are filled.", "By Löwdin's projections, Cu's d orbitals hold 9.25 electrons, and dxy + dx²−y² − (dxz + dyz)/2 − dz² is −0.64, with z along the axis of Vzz. These counts move charge from anions to cations, so they compare only between sites with like neighbours, and to about 0.03 electron. A positive imbalance makes Vzz more positive, but uneven p orbitals, which aren't counted, often outweigh it.", "The remaining notes are on the crystal's structure and ground state.", "The electrons with a U may settle in several states, and this is the lowest that a search found in this cell."]}, "run_times": {"this_property": ["r²SCAN+U+rVV10 single point with electric field gradients (24 atoms, 120 k-points, spin-polarised): 70 s on 16 vCPUs (Intel Xeon).", "r²SCAN+U+rVV10 single point (24 atoms, 120 k-points, spin-polarised): 1.7 min on 16 vCPUs (Intel Xeon).", "Together these used 46 vCPU-minutes."]}}